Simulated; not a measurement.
{"formula": "FeAlF6", "space_group": "P-31c", "property": "band gap", "method": {"name": "HSE06, without phonons or spin–orbit coupling", "program": "dft", "known_error": "In our tests on 44 magnetic insulators of 3d metals, HSE06 missed the measured gap, mostly an edge of absorption, by 0.7 eV on average, and was usually too wide."}, "notes": ["HSE06's band edges were sought on its k-mesh, at points where the ground state's bands lie at or near their edges, and where its own levels pointed to a narrower gap. So a place that symmetry doesn't fix is usually taken from those bands, and is only rough.", "Excitations within a partly filled d shell can absorb light far below this gap.", "Coordinates of k are in the reciprocal axes of the conventional cell.", "The remaining notes are on the crystal's structure and ground state.", "r²SCAN+U can choose the wrong magnetic order, or give one to a crystal that really has none."], "caution": "The crystal's structure or ground state is in some doubt; see the notes after the results.", "structure": {"cell": {"a": 4.797, "c": 8.834}, "sites": [["Fe", "2c", "1/3", "2/3", 0.25], ["Al", "2b", 0, 0, 0], ["F", "12i", 0.0319, 0.3223, 0.1187]], "relaxed_in": "r²SCAN+U (U = 2.5 eV on Fe)", "starting_structure": "a calculated one from the Alexandria database"}, "values": {"band_gap_eV": 5.55, "gap_type": "direct", "valence_top_at": "near k = (0.67, −0.33, 0.27)", "conduction_bottom_at": "near k = (0.67, −0.33, 0.27)", "least_direct_gap_eV": 5.55, "sizes_of_the_largest_moments_within_atomic_spheres_μB": {"Fe": 4.16}}, "ground_state": {"method": "r²SCAN+U", "program": "dft", "energy_above_hull_meV_per_atom": 30, "band_gap_eV": 4.15, "magnetic_order": "antiferromagnetic"}, "notes_on_the_results": {"notes": ["The conduction bands are as low at a point near k = (0.33, 0.33, 0.33), to within 0.01 eV.", "The remaining notes are on the crystal's structure and ground state.", "Another structure of this formula, one from Alexandria in space group R-3, lies 17 meV per atom below the crystal."]}, "run_times": {"this_property": ["HSE06 single point with band energies (16 atoms, 48 k-points, bands at 4 k-points, spin-polarised): 62 s on 16 vCPUs (AMD EPYC)."]}}